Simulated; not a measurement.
{"formula": "AgHfVO5", "space_group": "C2/c", "property": "electric field gradients and quadrupole couplings", "method": {"name": "r²SCAN", "program": "dft", "known_error": "In our tests on 74 crystals, 83 quadrupole couplings of various elements lay typically 10% from the measured ones, and within 25% four times in five, though small ones can be far off."}, "notes": ["The gradients are for atoms at rest. Vzz is the tensor's principal value of largest size. A coupling is the size of eQVzz/h, for the isotope's tabulated quadrupole moment Q (Stone, IAEA, INDC(NDS)-0833, 2021). A site's number counts its element's sites in the structure's order.", "Spin–orbit coupling is left out, which can move the gradients at and beside Hf. In our tests it moved some heavy elements' by next to nothing, and Bi's in Bi₂Se₃ by over half.", "The remaining notes are on the crystal's structure and ground state.", "r²SCAN puts Cu's and Ag's filled d levels too high, so such a compound's gap is typically 0.8 to 1.5 eV too narrow, and can close."], "structure": {"cell": {"a": 7.378, "b": 8.883, "c": 7.685, "beta": 115.1}, "sites": [["Ag", "4e", 0, 0.3214, 0.25], ["Hf", "4a", 0, 0, 0], ["V", "4e", 0, 0.6659, 0.25], ["O", "4e", 0, 0.0713, 0.25], ["O", "8f", 0.0748, 0.2202, 0.6141], ["O", "8f", 0.1947, 0.4461, 0.8965]], "relaxed_in": "r²SCAN", "starting_structure": "a calculated one from the Alexandria database"}, "values": {"sites": {"Ag": {"Vzz_1e21_V_per_m2": -11.0, "asymmetry": 0.7}, "Hf": {"Vzz_1e21_V_per_m2": -35.9, "asymmetry": 0.21, "isotope": "177Hf", "quadrupole_coupling_size_MHz": 2927, "highest_NQR_line_MHz": 624}, "V": {"Vzz_1e21_V_per_m2": 0.72, "asymmetry": 0.17, "Vzz_axis": "at 39° to its shortest bond (to O)", "isotope": "51V", "quadrupole_coupling_size_MHz": 0.901, "highest_NQR_line_MHz": 0.192}, "O1": {"Vzz_1e21_V_per_m2": 4.17, "asymmetry": 0.06, "isotope": "17O", "quadrupole_coupling_size_MHz": 2.58, "highest_NQR_line_MHz": 0.773}, "O2": {"Vzz_1e21_V_per_m2": 2.05, "asymmetry": 0.18, "isotope": "17O", "quadrupole_coupling_size_MHz": 1.27, "highest_NQR_line_MHz": 0.378}, "O3": {"Vzz_1e21_V_per_m2": -2.57, "asymmetry": 0.73, "isotope": "17O", "quadrupole_coupling_size_MHz": 1.59, "highest_NQR_line_MHz": 0.441}}}, "ground_state": {"method": "r²SCAN", "program": "dft", "energy_above_hull_meV_per_atom": 33, "magnetic_order": "none"}, "notes_on_the_results": {"notes": ["By Löwdin's projections, V's d orbitals hold 3.25 electrons, and dxy + dx²−y² − (dxz + dyz)/2 − dz² is +0.01, with z along the axis of Vzz. These counts move charge from anions to cations, so they compare only between sites with like neighbours, and to about 0.03 electron. A positive imbalance makes Vzz more positive, but uneven p orbitals, which aren't counted, often outweigh it."]}, "run_times": {"this_property": ["r²SCAN single point with electric field gradients (16 atoms, 175 k-points): 9 s on 16 vCPUs (AMD EPYC).", "r²SCAN single point (16 atoms, 175 k-points): 13 s on 16 vCPUs (AMD EPYC).", "Together these used 5.9 vCPU-minutes."]}}